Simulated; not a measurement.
{"formula": "BaMnAlF7", "space_group": "C2/c", "property": "electric field gradients and quadrupole couplings", "method": {"name": "r²SCAN+U (U = 1.7 eV on Mn)", "program": "dft", "known_error": "In our tests on 74 crystals, none a known magnet or with a U, 83 quadrupole couplings lay typically 10% from the measured ones, but small ones can be far off, and in four salts with nearly degenerate d orbitals Fe's Mössbauer splittings were mostly 1.6 to 3 times too large."}, "notes": ["The gradients are for atoms at rest. Vzz is the tensor's principal value of largest size. A coupling is the size of eQVzz/h, for the isotope's tabulated quadrupole moment Q (Stone, IAEA, INDC(NDS)-0833, 2021). A site's number counts its element's sites in the structure's order.", "The gradients are those of the magnetic state, whose order, uneven filling of the orbitals or slight distortion can give a site a gradient or an asymmetry that the structure's symmetry forbids. Where it makes a site's atoms differ, the largest is given. An NQR line leaves out the hyperfine field of that order, which would split it.", "The remaining notes are on the crystal's structure and ground state.", "In our tests on five chlorides and bromides, the gap in r²SCAN with a U was up to 1.5 eV too narrow. We have tested no fluoride, whose gap may be several eV too narrow.", "r²SCAN+U can choose the wrong magnetic order, or give one to a crystal that really has none."], "caution": "Some of these results are doubtful; see the notes after them.", "structure": {"cell": {"a": 13.701, "b": 5.21, "c": 14.49, "beta": 91.62}, "sites": [["Ba", "8f", 0.19, 0.462, 0.1211], ["Mn", "4a", 0, 0, 0], ["Mn", "4e", 0, 0.9524, 0.25], ["Al", "8f", 0.1193, 0.4926, 0.8751], ["F", "8f", 0.0023, 0.3987, 0.6571], ["F", "8f", 0.063, 0.0724, 0.1293], ["F", "8f", 0.0814, 0.3333, 0.4756], ["F", "8f", 0.1187, 0.2302, 0.302], ["F", "8f", 0.1274, 0.2058, 0.9507], ["F", "8f", 0.1619, 0.2906, 0.7814], ["F", "8f", 0.2435, 0.4475, 0.4116]], "relaxed_in": "r²SCAN+U (U = 1.7 eV on Mn)", "starting_structure": "a calculated one from the Materials Project"}, "values": {"sites": {"Ba": {"Vzz_1e21_V_per_m2": 4.04, "asymmetry": 0.44, "isotope": "137Ba", "quadrupole_coupling_size_MHz": 23.0, "highest_NQR_line_MHz": 11.9}, "Mn1": {"Vzz_1e21_V_per_m2": 3.84, "asymmetry": 0.86, "isotope": "55Mn", "quadrupole_coupling_size_MHz": 30.6, "highest_NQR_line_MHz": 8.29}, "Mn2": {"Vzz_1e21_V_per_m2": -6.25, "asymmetry": 0.7, "isotope": "55Mn", "quadrupole_coupling_size_MHz": 49.9, "highest_NQR_line_MHz": 13.9}, "Al": {"Vzz_1e21_V_per_m2": -0.75, "asymmetry": 0.28, "Vzz_axis": "towards a neighbouring F", "isotope": "27Al", "quadrupole_coupling_size_MHz": 2.64, "highest_NQR_line_MHz": 0.781}, "F1": {"Vzz_1e21_V_per_m2": 5.94, "asymmetry": 0.9}, "F2": {"Vzz_1e21_V_per_m2": 4.97, "asymmetry": 0.9}, "F3": {"Vzz_1e21_V_per_m2": 7.2, "asymmetry": 0.54}, "F4": {"Vzz_1e21_V_per_m2": 6.22, "asymmetry": 0.3}, "F5": {"Vzz_1e21_V_per_m2": 5.09, "asymmetry": 0.51}, "F6": {"Vzz_1e21_V_per_m2": 4.78, "asymmetry": 0.24}, "F7": {"Vzz_1e21_V_per_m2": 4.85, "asymmetry": 0.31}}}, "ground_state": {"method": "r²SCAN+U", "program": "dft", "energy_above_hull_meV_per_atom": 0, "magnetic_order": "ferrimagnetic"}, "notes_on_the_results": {"notes": ["By Löwdin's projections, Al's p orbital along the axis of Vzz holds 0.39 electrons, and the two across it 0.38 each on average. These counts move charge from anions to cations, so they compare only between sites with like neighbours, and to about 0.03 electron. In our tests an imbalance of under 0.2 electron followed the gradient poorly.", "Where the asymmetry is near 1, Vzz's sign and axis say little.", "The remaining notes are on the crystal's structure and ground state.", "Its opposed Mn moments are equal, as in an antiferromagnet, and it counts as ferrimagnetic only because no symmetry relates their sites."]}, "run_times": {"this_property": ["r²SCAN+U single point with electric field gradients (40 atoms, 96 k-points, spin-polarised): 80 s on 16 vCPUs (AMD EPYC).", "r²SCAN+U single point (40 atoms, 96 k-points, spin-polarised): 93 s on 16 vCPUs (AMD EPYC).", "Together these used 46 vCPU-minutes."]}}